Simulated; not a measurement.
{"formula": "PbBiO(AsO4)", "space_group": "C2/m", "property": "infrared spectrum", "method": {"name": "r²SCAN, from the harmonic vibrations at Γ and the Born charges", "program": "dft", "known_error": "In our tests of r²SCAN on 200 measured infrared and Raman lines of 41 crystals, half of the frequencies were within 1.6% and nine in ten within 7%, soft ones worst, but no intensity was compared with a measurement."}, "notes": ["By symmetry, the optical modes are 14Ag + 10Bg, seen in Raman spectra alone; and 8Au + 13Bu, seen in infrared spectra alone.", "Only a few kinds of bond are examined in naming a mode's motion, so it may also stretch others.", "The lines are at their harmonic, transverse frequencies, and a negative one is imaginary. Stability away from Γ wasn't calculated. Intensities are areas, averaged over directions and for a mole of the formula as it's written. A relative one has the largest as 100, and is null where symmetry forbids the line. Brackets give the direction of the field that is absorbed. Only the main shares of the kinetic energy are given.", "The values leave out spin–orbit coupling.", "The remaining notes are on the crystal's structure and ground state.", "A real form can lie above another if it is made at high pressure or temperature. DFT can also misrank two forms, as r²SCAN puts rutile above anatase, and hcp Co above bcc.", "With spin–orbit coupling a gap in r²SCAN is usually too narrow, so it needn't be nearer the real one than the gap without."], "caution": "Some of these results are doubtful; see the notes after them.", "values": {"infrared_active_lines": 21, "strongest_line_cm-1": null, "as_calculated_for_the_unstable_structure": {"strongest_line_cm-1": 748, "its_intensity_km_per_mol": 1286, "total_intensity_km_per_mol": 6800, "highest_polar_longitudinal_frequency_cm-1": 878, "lines": [{"frequency_cm-1": -35, "symmetry": "Au (∥ b)", "relative_intensity": 21, "raman_active": false, "kinetic_energy": "O 62%, As 21%"}, {"frequency_cm-1": 29, "symmetry": "Bg", "relative_intensity": null, "raman_active": true, "kinetic_energy": "O 47%, Bi 30%, Pb 17%"}, {"frequency_cm-1": 41, "symmetry": "Ag", "relative_intensity": null, "raman_active": true, "kinetic_energy": "Pb 66%, Bi 27%"}, {"frequency_cm-1": 43, "symmetry": "Bg", "relative_intensity": null, "raman_active": true, "kinetic_energy": "Pb 49%, Bi 35%"}, {"frequency_cm-1": 67, "symmetry": "Au (∥ b)", "relative_intensity": 10, "raman_active": false, "kinetic_energy": "O 43%, Pb 42%"}, {"frequency_cm-1": 74, "symmetry": "Bu (⊥ b)", "relative_intensity": 1, "raman_active": false, "kinetic_energy": "Pb 51%, Bi 47%"}, {"frequency_cm-1": 79, "symmetry": "Ag", "relative_intensity": null, "raman_active": true, "kinetic_energy": "Pb 60%, Bi 36%"}, {"frequency_cm-1": 79, "symmetry": "Bu (⊥ b)", "relative_intensity": 13, "raman_active": false, "kinetic_energy": "Pb 59%"}, {"frequency_cm-1": 80, "symmetry": "Bg", "relative_intensity": null, "raman_active": true, "kinetic_energy": "O 62%, Pb 24%", "motion": "turns AsO₄ groups"}, {"frequency_cm-1": 87, "symmetry": "Ag", "relative_intensity": null, "raman_active": true, "kinetic_energy": "Pb 46%, Bi 31%"}, {"frequency_cm-1": 104, "symmetry": "Ag", "relative_intensity": null, "raman_active": true, "kinetic_energy": "O 54%, As 28%", "motion": "shifts AsO₄ groups"}, {"frequency_cm-1": 105, "symmetry": "Bu (⊥ b)", "relative_intensity": 18, "raman_active": false, "kinetic_energy": "O 56%, As 21%", "motion": "shifts AsO₄ groups"}, {"frequency_cm-1": 117, "symmetry": "Bg", "relative_intensity": null, "raman_active": true, "kinetic_energy": "O 57%, As 28%"}, {"frequency_cm-1": 118, "symmetry": "Au (∥ b)", "relative_intensity": 2, "raman_active": false, "kinetic_energy": "O 58%, Bi 28%"}, {"frequency_cm-1": 123, "symmetry": "Bu (⊥ b)", "relative_intensity": 33, "raman_active": false, "kinetic_energy": "Bi 47%, O 28%, As 23%"}, {"frequency_cm-1": 140, "symmetry": "Ag", "relative_intensity": null, "raman_active": true, "kinetic_energy": "O 81%", "motion": "turns AsO₄ groups"}, {"frequency_cm-1": 140, "symmetry": "Bg", "relative_intensity": null, "raman_active": true, "kinetic_energy": "O 73%"}, {"frequency_cm-1": 143, "symmetry": "Ag", "relative_intensity": null, "raman_active": true, "kinetic_energy": "As 48%, O 38%", "motion": "shifts AsO₄ groups"}, {"frequency_cm-1": 148, "symmetry": "Bu (⊥ b)", "relative_intensity": 5, "raman_active": false, "kinetic_energy": "O 87%", "motion": "turns AsO₄ groups"}, {"frequency_cm-1": 163, "symmetry": "Au (∥ b)", "relative_intensity": 1, "raman_active": false, "kinetic_energy": "O 85%", "motion": "turns AsO₄ groups"}, {"frequency_cm-1": 178, "symmetry": "Ag", "relative_intensity": null, "raman_active": true, "kinetic_energy": "Bi 83%"}, {"frequency_cm-1": 258, "symmetry": "Bg", "relative_intensity": null, "raman_active": true, "kinetic_energy": "O 100%"}, {"frequency_cm-1": 295, "symmetry": "Bu (⊥ b)", "relative_intensity": 18, "raman_active": false, "kinetic_energy": "O 97%"}, {"frequency_cm-1": 314, "symmetry": "Au (∥ b)", "relative_intensity": 13, "raman_active": false, "kinetic_energy": "O 96%", "motion": "bends AsO₄ groups"}, {"frequency_cm-1": 317, "symmetry": "Ag", "relative_intensity": null, "raman_active": true, "kinetic_energy": "O 98%", "motion": "bends AsO₄ groups"}, {"frequency_cm-1": 319, "symmetry": "Bg", "relative_intensity": null, "raman_active": true, "kinetic_energy": "O 97%", "motion": "bends AsO₄ groups"}, {"frequency_cm-1": 331, "symmetry": "Bu (⊥ b)", "relative_intensity": 30, "raman_active": false, "kinetic_energy": "O 66%, As 34%", "motion": "bends AsO₄ groups"}, {"frequency_cm-1": 340, "symmetry": "Au (∥ b)", "relative_intensity": 43, "raman_active": false, "kinetic_energy": "O 74%, As 26%", "motion": "bends AsO₄ groups"}, {"frequency_cm-1": 361, "symmetry": "Ag", "relative_intensity": null, "raman_active": true, "kinetic_energy": "O 68%, As 30%", "motion": "bends AsO₄ groups"}, {"frequency_cm-1": 365, "symmetry": "Bg", "relative_intensity": null, "raman_active": true, "kinetic_energy": "O 74%, As 25%", "motion": "bends AsO₄ groups"}, {"frequency_cm-1": 367, "symmetry": "Bu (⊥ b)", "relative_intensity": 33, "raman_active": false, "kinetic_energy": "O 75%, As 24%", "motion": "bends AsO₄ groups"}, {"frequency_cm-1": 367, "symmetry": "Au (∥ b)", "relative_intensity": 10, "raman_active": false, "kinetic_energy": "O 87%", "motion": "stretches Bi–O"}, {"frequency_cm-1": 404, "symmetry": "Bu (⊥ b)", "relative_intensity": 3, "raman_active": false, "kinetic_energy": "O 94%", "motion": "bends AsO₄ groups"}, {"frequency_cm-1": 430, "symmetry": "Ag", "relative_intensity": null, "raman_active": true, "kinetic_energy": "O 83%, As 16%", "motion": "bends AsO₄ groups"}, {"frequency_cm-1": 446, "symmetry": "Bg", "relative_intensity": null, "raman_active": true, "kinetic_energy": "O 99%", "motion": "stretches Bi–O"}, {"frequency_cm-1": 490, "symmetry": "Bu (⊥ b)", "relative_intensity": 54, "raman_active": false, "kinetic_energy": "O 95%", "motion": "stretches Bi–O"}, {"frequency_cm-1": 550, "symmetry": "Ag", "relative_intensity": null, "raman_active": true, "kinetic_energy": "O 98%", "motion": "stretches Bi–O"}, {"frequency_cm-1": 746, "symmetry": "Bg", "relative_intensity": null, "raman_active": true, "kinetic_energy": "O 80%, As 20%", "motion": "stretches As–O antisymmetrically"}, {"frequency_cm-1": 746, "symmetry": "Au (∥ b)", "relative_intensity": 61, "raman_active": false, "kinetic_energy": "O 80%, As 20%", "motion": "stretches As–O antisymmetrically"}, {"frequency_cm-1": 747, "symmetry": "Ag", "relative_intensity": null, "raman_active": true, "kinetic_energy": "O 80%, As 20%", "motion": "stretches As–O antisymmetrically"}, {"frequency_cm-1": 748, "symmetry": "Bu (⊥ b)", "relative_intensity": 100, "raman_active": false, "kinetic_energy": "O 80%, As 20%", "motion": "stretches As–O antisymmetrically"}, {"frequency_cm-1": 805, "symmetry": "Ag", "relative_intensity": null, "raman_active": true, "kinetic_energy": "O 81%, As 19%", "motion": "stretches As–O antisymmetrically"}, {"frequency_cm-1": 817, "symmetry": "Bu (⊥ b)", "relative_intensity": 19, "raman_active": false, "kinetic_energy": "O 94%", "motion": "stretches As–O"}, {"frequency_cm-1": 824, "symmetry": "Ag", "relative_intensity": null, "raman_active": true, "kinetic_energy": "O 98%", "motion": "stretches As–O symmetrically"}, {"frequency_cm-1": 832, "symmetry": "Bu (⊥ b)", "relative_intensity": 40, "raman_active": false, "kinetic_energy": "O 85%", "motion": "stretches As–O"}]}}, "structure": {"cell": {"a": 13.301, "b": 5.531, "c": 7.086, "beta": 112.44}, "sites": [["Pb", "4i", 0.1618, 0, 0.1241], ["Bi", "4i", 0.486, 0, 0.746], ["As", "4i", 0.1623, 0, 0.6509], ["O", "4g", 0, 0.2651, 0], ["O", "4i", 0.0863, 0, 0.3991], ["O", "4i", 0.2972, 0, 0.697], ["O", "8j", 0.1401, 0.247, 0.7729]], "relaxed_in": "r²SCAN", "starting_structure": "a calculated one from the Materials Project"}, "ground_state": {"method": "r²SCAN", "program": "dft", "energy_above_hull_meV_per_atom": 14, "magnetic_order": "none"}, "notes_on_the_results": {"notes": ["No line or strength counts as a value, since the structure is unstable.", "The Born charges, as means over directions and each element's atoms, are 3.40 for Pb, 4.42 for Bi, 4.01 for As and −2.37 for O. A line's dipole needn't follow from the mean Born charges, since their principal values run from 3.51 to 5.20 for Bi and from −4.01 to −1.33 for O.", "An imaginary frequency means that in r²SCAN the crystal would distort along that vibration. Moving the atoms along the vibration at 35i cm⁻¹ would lower the space group to C2.", "The remaining notes are on the crystal's structure and ground state.", "The crystal lies 14 meV per atom above another structure of this formula, one from OQMD in space group P-1.", "Without spin–orbit coupling, a wide gap in r²SCAN of an oxide of Bi is typically within about 10% of the measured edge of absorption."]}, "run_times": {"this_property": ["r²SCAN DFPT Γ-point phonons, permittivity and Born charges with their ground state (16 atoms, 48 k-points, further k-points of its own for the field's response): 49 s on 16 vCPUs (AMD EPYC).", "r²SCAN DFPT Γ-point phonons with their ground state (16 atoms, 200 k-points): 85 s on 16 vCPUs (AMD EPYC).", "Together these used 36 vCPU-minutes."]}}